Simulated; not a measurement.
{"formula": "Zr2TeSe3", "space_group": "C2/m", "property": "one free layer's structure and bands, and the energy to peel it off the crystal", "method": {"name": "r²SCAN+rVV10, with HSE06 for the gap that is marked so", "program": "dft", "known_error": "In our tests its exfoliation energies lay within the wide scatter of measurements for three crystals and 35% under the one measurement for a fourth, the gaps of 11 monolayers were on average a fifth narrower than tunnelling spectra give on a substrate (which itself narrows them), and the ionisation energies of three dichalcogenides were within 0.15 eV of the usual values on a substrate, so that with the narrow gaps their affinities came out 0.4 to 0.6 eV too large, while wide-gap BN's ionisation energy was 1.5 eV too small. Those tests were all without HSE06."}, "notes": ["X lies along the layer's a, and Y along its b.", "The layer's other figures leave out spin–orbit coupling.", "The shortest contact between the crystal's layers is Te–Se.", "The layer was relaxed with about 14 Å of vacuum between its images, keeping its symmetry, and wasn't tested for distortions or unstable vibrations. Its cell is converged to about 0.3% by its stress, with any steps made between relaxations in fixed cells.", "The space group and the ground state are the bulk crystal's, as are the sizes of the errors in the later notes, though their warnings about the method hold for the layer too."], "caution": "The crystal's structure or ground state is in some doubt; see the notes after the results.", "structure": {"free_layer": {"layer_group_in_its_standard_setting": "p2_1/m11", "cell": {"a": 3.84, "b": 13.296, "gamma": 90.0}, "columns": ["element", "x", "y", "height_Å"], "atoms": [["Zr", 0.75, 0.6225, -0.039], ["Zr", 0.25, 0.8763, -0.024], ["Zr", 0.75, 0.1237, 0.024], ["Zr", 0.25, 0.3775, 0.039], ["Te", 0.75, 0.791, -1.908], ["Te", 0.25, 0.209, 1.908], ["Se", 0.25, 0.5383, -1.569], ["Se", 0.25, 0.0465, -1.514], ["Se", 0.75, 0.2913, -1.469], ["Se", 0.25, 0.7087, 1.469], ["Se", 0.75, 0.9535, 1.514], ["Se", 0.75, 0.4617, 1.569]], "relaxed_in": "r²SCAN+rVV10"}, "bulk_crystal": {"cell": {"a": 14.427, "b": 3.84, "c": 13.296, "beta": 117.56}, "sites": [["Zr", "4i", 0.2463, 0, 0.1213], ["Zr", "4i", 0.2526, 0, 0.6242], ["Te", "4i", 0.1077, 0, 0.7196], ["Se", "4i", 0.1287, 0, 0.23], ["Se", "4i", 0.3715, 0, 0.0186], ["Se", "4i", 0.3705, 0, 0.5177]], "relaxed_in": "r²SCAN+rVV10", "starting_structure": "a calculated one from the Alexandria database"}}, "values": {"exfoliation_energy_meV_per_Å2": 18.3, "exfoliation_energy_meV_per_atom": 78, "layer_band_gap_eV": 0.26, "layer_gap_is_direct": null, "layer_least_direct_gap_eV": 0.32, "layer_least_direct_gap_at": "Γ", "layer_band_gap_hse06_eV": 0.54, "layer_band_gap_with_spin_orbit_eV": 0.17, "layer_ionisation_energy_eV": 5.32, "layer_electron_affinity_eV": 5.06, "layer_magnetic_order": "none", "layer_thickness_between_outermost_nuclei_Å": 3.82, "layer_strain_when_freed_percent": 0.0, "layer_spacing_in_the_crystal_Å": 6.4, "shortest_contact_between_layers_Å": 3.76}, "ground_state": {"method": "r²SCAN+rVV10", "program": "dft", "energy_above_hull_meV_per_atom": 6, "magnetic_order": "none"}, "notes_on_the_results": {"notes": ["The layer's gap comes out indirect, with its valence top at Γ and its conduction bottom at a point near X, but by under 0.1 eV, too little for the method to settle.", "In HSE06, by the DFT code, at the same positions and without spin–orbit coupling, the layer's gap is 0.54 eV, direct or nearly so. The crystal's gap in HSE06 is 0.37 eV.", "In the DFT code's r²SCAN+rVV10, the layer's gap is 0.17 eV with spin–orbit coupling and 0.26 eV without. The gaps alone don't show whether it has inverted the bands.", "The remaining notes are on the crystal's structure and ground state.", "In r²SCAN+rVV10, a gap as narrow as this crystal's is often half the real one, or less.", "Spin–orbit coupling takes the ground state's density of states at the Fermi level from 0.00 to 0.03 per eV per atom."]}, "run_times": {"this_property": ["r²SCAN+rVV10 single point, 12 runs (12 atoms): from 12 s (75 k-points, cell with vacuum) to 2.0 min (825 k-points) on 16 vCPUs, summing to 10 min.", "r²SCAN+rVV10 single point, 2 runs (12 atoms, cell with vacuum): 17 s (24 k-points) and 25 s (20 k-points) on 4 vCPUs (AMD EPYC).", "r²SCAN+rVV10 relaxation in a fixed cell, 3 runs (12 atoms, 75 k-points, cell with vacuum): from 19 s (5 steps) to 29 s (6 steps) on 16 vCPUs (AMD EPYC), summing to 70 s.", "r²SCAN+rVV10 single point with band energies, 10 runs (12 atoms, 24 k-points, cell with vacuum): from 8 s (bands at 10 k-points) to 20 s (bands at 55 k-points) on 16 vCPUs, summing to 2.5 min.", "HSE06 single point with band energies, 7 runs (12 atoms, 10 k-points, cell with vacuum): from 24 s (bands at 5 k-points) to 88 s (bands at 10 k-points) on 32 vCPUs (AMD EPYC), summing to 6.8 min.", "HSE06 single point with band energies, 2 runs (12 atoms, 54 k-points): 26 s (bands at 3 k-points) and 35 s (bands at 5 k-points) on 16 vCPUs (AMD EPYC).", "r²SCAN+rVV10+SOC single point with band energies, 2 runs (12 atoms, 20 k-points, cell with vacuum): 31 s (with a search for the band edges over many further k-points) and 32 s (bands at 15 k-points) on 16 vCPUs (AMD EPYC).", "Together these used 7.9 vCPU-hours."]}}